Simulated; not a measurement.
{"material": "amorphous SiO₂/largely crystalline HfO₂ with an oxide layer of 50% Tm and 50% Y", "family": "dipole layers between amorphous silica and largely crystalline hafnia", "design": {"dopant": "Y", "codopant": "Tm", "share": 50}, "added_cations_1e14_per_cm2": {"Tm": 3.63, "Y": 3.63}, "method": "Learned potentials made this structure. NEP89 quenched the two films, and PET-MAD relaxed them, and then, with every mass set to 25 u, melted the middle of the stack at 5000 K, held it at 3200 K for 4.5 ps, cooled it to 1400 K in 9 ps and then to 100 K, and relaxed it. r²SCAN in our DFT code at 500 eV (PAW, Γ point, dipole correction) then relaxed it for up to 12 steps, towards 0.12 eV/Å. Atoms tagged 0 stayed where the potentials put them, and those tagged 2 moved as one body. The undoped stacks' and crystalline oxides' values were calculated beforehand in our DFT code, with the same PAW files. A threshold shift is the vacuum step of a blank, which is the same stack with a layer of HfO₂, less this stack's. The learned potential is poor for open 4f shells, so it melted Lu in place of Tm, and only the DFT relaxation tells the two apart. There Tm is trivalent, with its 4f electrons held in the core, so their levels are left out of the gap.", "check_against_measurements": "This method missed its check: for six elements, differences between mean shifts were 0.32 V off, where 0.25 was allowed and predicting no change gives 0.44. That supports a large change's direction, and not its size. The other quantities are unchecked. No measured shift was compared for Tm. Measured with Y alone, in other stacks: −0.14 V for 0.1 nm of its oxide, and −0.22 V for 0.7 nm (Zheng et al., IEEE Transactions on Electron Devices, 2022).", "limits": "There is no silicon channel, gate metal or fixed charge, and the layer was put at the interface by hand. The potentials have no explicit long-range electrostatics. PET-MAD's energies favour large dipoles more than r²SCAN's do, so it probably exaggerates differences between layers. The slab's free faces can set its gap. The melt's height is fixed by an assumed volume for each oxide, which the added thickness mostly repeats.", "note": "This is one small glass. Its step scatters from glass to glass by 0.6 to 1.2 V, depending on the layer, so only the mean of many is a prediction. A state's shares are as our DFT code divides it among the atoms, and another division would give other shares.", "caution": "Some of these results are doubtful; see the notes after them.", "zero_of_the_shifts": "The blank only adds HfO₂ to HfO₂, which should shift nothing, yet its vacuum step lies 0.26 ± 0.05 V from that of the stack with no layer, for an unknown cause. So the zero of these shifts is unsure by about that much, and those from the blank were mostly more negative than the measured ones.", "threshold_shift_of_all_cells_V": {"mean": -0.305, "standard_error": 0.077, "cells": 127, "mean_from_the_stack_with_no_layer": -0.043}, "left_out_of_the_mean_because": "the gap was under 0.2 eV", "r2SCAN": {"vacuum_step_hafnia_less_silica_eV": -3.27, "slab_gap_eV": 0.044, "highest_filled_state_shares": {"Si": 0.04, "O": 0.96, "Hf": 0.0, "Tm": 0.0, "Y": 0.0}, "lowest_empty_state_shares": {"Si": 0.0, "O": 0.4, "Hf": 0.6, "Tm": 0.0, "Y": 0.0}, "threshold_shift_V": 1.486, "largest_force_left_eV_per_angstrom": 0.199, "dopants": {"Tm": {"effective_coordination_number": 5.49, "oxygen_bond_angstrom": 2.217, "share_of_its_oxygens_on_Si": 0.47, "share_of_its_oxygens_on_Hf": 0.58}, "Y": {"effective_coordination_number": 5.31, "oxygen_bond_angstrom": 2.271, "share_of_its_oxygens_on_Si": 0.67, "share_of_its_oxygens_on_Hf": 0.33}}, "Si_O_Si_bridges": 39, "oxygens_on_one_Si": 18, "O_O_bonds": 0}, "structure_from_the_learned_potentials": {"cell_angstrom": [10.5, 10.5, 29.0], "elements": "Si Si Si O O Si O Si O O O O O Si O Si O Si O O O Si O O Si O O O O O Si Si Si O Si Si O Si O O O O Si O Si O O O O O Si Si O O O Si Si O O O Si O O Si O O O O O O O O O O Hf O Hf Hf Hf O O Hf O O O O O O Hf Hf O Hf Hf O O Hf Hf O O Hf Hf Hf O O O Hf O Hf O Hf Hf O O O O O Hf O O Hf O O O O O O O O O O Hf O O O O O Hf O O Hf O O O Hf Tm O O O O O O Y Y O O O O O Y Tm Tm Y Tm O", "tags": "01111111100001010101110111110010001100111110011111000000000100001001011121112222112112211221212212122121211122121112112211112121121122212122222111111111111111111111", "positions_angstrom": [[6.223, 4.49, 6.453], [6.255, 4.584, 9.516], [8.254, 2.509, 10.613], [3.418, 3.672, 14.481], [8.634, 6.069, 13.732], [4.034, 5.852, 10.992], [0.808, 4.851, 9.558], [0.102, 9.322, 14.169], [10.296, 6.408, 11.484], [4.187, 0.811, 5.803], [7.568, 8.087, 5.904], [6.368, 3.982, 7.981], [7.666, 4.291, 5.705], [8.099, 9.049, 17.614], [9.73, 7.758, 7.386], [3.803, 1.403, 11.774], [4.166, 2.169, 7.997], [4.636, 3.963, 13.39], [9.373, 4.705, 7.64], [8.822, 2.588, 12.157], [4.216, 5.285, 12.522], [2.743, 10.206, 13.826], [4.89, 8.663, 6.258], [3.918, 0.094, 12.793], [9.874, 6.844, 12.979], [4.797, 7.254, 10.656], [6.926, 6.046, 9.933], [6.663, 9.05, 10.427], [3.679, 10.112, 8.096], [10.27, 10.38, 7.113], [7.26, 10.23, 9.393], [9.988, 9.17, 8.127], [6.169, 7.696, 6.713], [6.127, 0.39, 8.278], [6.216, 7.554, 9.894], [4.933, 9.326, 15.438], [9.416, 6.224, 5.356], [9.2, 7.764, 5.851], [9.468, 3.042, 9.693], [2.188, 0.993, 14.653], [2.448, 6.122, 10.939], [9.587, 8.423, 13.257], [1.017, 5.372, 11.071], [8.571, 9.499, 8.804], [10.389, 3.931, 8.652], [4.677, 4.75, 9.962], [7.797, 0.991, 10.29], [6.975, 3.501, 10.487], [1.017, 4.218, 12.231], [10.014, 0.328, 14.28], [9.216, 4.729, 6.009], [3.746, 9.859, 6.476], [6.428, 7.874, 8.337], [5.076, 3.48, 5.848], [2.205, 9.547, 5.936], [0.645, 10.102, 5.78], [0.906, 2.618, 6.11], [0.977, 9.071, 8.747], [0.717, 1.18, 5.308], [4.982, 0.48, 15.632], [3.995, 2.358, 6.377], [5.842, 6.102, 6.415], [2.51, 2.918, 5.984], [4.596, 0.791, 8.759], [4.478, 0.988, 10.357], [0.59, 2.769, 7.73], [10.373, 3.712, 5.434], [2.243, 1.728, 11.692], [10.183, 8.895, 5.085], [1.149, 3.294, 19.868], [4.699, 2.618, 12.462], [9.85, 6.099, 18.168], [9.784, 4.666, 22.093], [2.802, 0.753, 18.145], [8.176, 4.696, 18.249], [6.995, 8.677, 18.775], [1.035, 0.531, 22.386], [6.284, 8.439, 23.483], [2.78, 3.192, 23.485], [6.284, 9.913, 22.094], [2.472, 8.657, 18.147], [9.806, 2.2, 19.737], [6.283, 1.94, 21.9], [1.093, 0.754, 20.263], [2.832, 6.017, 18.287], [4.532, 1.896, 23.858], [1.034, 1.901, 23.858], [4.374, 0.74, 20.294], [6.53, 2.118, 19.774], [9.783, 3.194, 23.486], [2.785, 9.916, 22.1], [9.895, 7.304, 19.818], [6.28, 3.191, 23.485], [4.478, 6.004, 20.247], [1.034, 7.149, 23.859], [9.787, 8.443, 23.487], [4.412, 9.971, 18.586], [2.784, 1.943, 21.9], [4.759, 8.742, 16.957], [4.533, 0.529, 22.385], [4.531, 5.777, 22.379], [6.505, 1.602, 16.538], [6.287, 7.189, 21.896], [4.512, 8.472, 19.879], [8.029, 1.896, 23.857], [0.966, 9.992, 18.723], [7.978, 0.0, 16.874], [2.896, 2.186, 19.736], [8.034, 7.146, 23.852], [1.033, 5.782, 22.383], [6.165, 7.121, 19.78], [1.03, 4.343, 23.912], [7.258, 2.865, 17.932], [6.269, 5.665, 18.25], [4.647, 3.255, 19.481], [4.532, 4.337, 23.906], [1.059, 4.736, 18.337], [1.004, 5.989, 20.14], [9.79, 1.945, 21.902], [2.784, 8.441, 23.485], [5.962, 8.428, 14.659], [8.062, 6.297, 20.136], [8.174, 5.076, 16.192], [8.123, 0.916, 20.215], [8.032, 4.338, 23.908], [9.584, 8.892, 18.458], [9.786, 9.916, 22.099], [5.88, 0.774, 18.313], [5.062, 3.105, 16.641], [6.283, 4.663, 22.093], [2.78, 7.333, 19.84], [8.183, 3.515, 20.033], [4.535, 7.144, 23.852], [2.782, 7.192, 21.898], [9.794, 7.195, 21.899], [2.62, 3.452, 17.709], [8.032, 5.778, 22.381], [1.005, 8.528, 20.154], [2.78, 4.665, 22.097], [8.033, 0.527, 22.386], [4.536, 9.586, 23.91], [8.032, 9.588, 23.911], [1.036, 9.591, 23.915], [4.456, 4.661, 17.87], [1.494, 4.614, 14.313], [4.402, 5.96, 16.215], [1.429, 9.502, 13.2], [3.377, 9.058, 14.861], [6.051, 4.407, 14.073], [0.451, 8.632, 15.627], [8.062, 7.823, 16.541], [0.42, 1.906, 12.738], [9.708, 1.547, 16.053], [7.841, 2.193, 15.237], [10.313, 0.992, 18.084], [9.918, 3.525, 17.973], [10.477, 3.154, 14.603], [1.216, 5.6, 16.34], [6.434, 6.454, 15.462], [2.743, 7.332, 16.418], [3.299, 2.093, 16.086], [8.19, 3.868, 13.927], [9.794, 6.664, 15.908], [0.608, 6.483, 13.989]]}, "structure_after_r2SCAN": {"cell_angstrom": [10.5, 10.5, 29.0], "elements": "Si Si Si O O Si O Si O O O O O Si O Si O Si O O O Si O O Si O O O O O Si Si Si O Si Si O Si O O O O Si O Si O O O O O Si Si O O O Si Si O O O Si O O Si O O O O O O O O O O Hf O Hf Hf Hf O O Hf O O O O O O Hf Hf O Hf Hf O O Hf Hf O O Hf Hf Hf O O O Hf O Hf O Hf Hf O O O O O Hf O O Hf O O O O O O O O O O Hf O O O O O Hf O O Hf O O O Hf Tm O O O O O O Y Y O O O O O Y Tm Tm Y Tm O", "tags": "01111111100001010101110111110010001100111110011111000000000100001001011121112222112112211221212212122121211122121112112211112121121122212122222111111111111111111111", "positions_angstrom": [[6.223, 4.49, 6.453], [6.335, 4.655, 9.474], [8.279, 2.54, 10.598], [3.946, 3.573, 14.373], [8.711, 6.232, 13.344], [4.158, 5.894, 10.99], [1.0, 4.903, 9.258], [0.545, 9.349, 13.588], [10.376, 6.374, 11.137], [4.187, 0.811, 5.803], [7.568, 8.087, 5.904], [6.368, 3.982, 7.981], [7.666, 4.291, 5.705], [8.867, 9.057, 17.316], [9.73, 7.758, 7.386], [4.175, 1.518, 11.828], [4.166, 2.169, 7.997], [5.115, 3.99, 13.274], [9.373, 4.705, 7.64], [8.846, 2.588, 12.118], [4.281, 5.244, 12.529], [3.184, 10.12, 13.834], [4.89, 8.663, 6.258], [4.33, 0.299, 12.932], [10.042, 6.832, 12.639], [4.943, 7.288, 10.768], [7.016, 6.097, 9.911], [6.705, 9.109, 10.428], [3.679, 10.112, 8.096], [10.27, 10.38, 7.113], [7.283, 10.26, 9.354], [9.988, 9.17, 8.127], [6.169, 7.696, 6.713], [6.127, 0.39, 8.278], [6.303, 7.608, 9.903], [5.622, 9.327, 15.158], [9.416, 6.224, 5.356], [9.2, 7.764, 5.851], [9.663, 3.056, 9.841], [2.542, 0.658, 14.922], [2.585, 6.199, 10.869], [10.039, 8.442, 12.722], [1.159, 5.454, 10.749], [8.571, 9.499, 8.804], [10.389, 3.931, 8.652], [4.77, 4.796, 9.963], [7.83, 1.055, 10.21], [7.101, 3.594, 10.408], [1.142, 4.238, 11.827], [10.56, 0.387, 13.444], [9.216, 4.729, 6.009], [3.746, 9.859, 6.476], [6.428, 7.874, 8.337], [5.076, 3.48, 5.848], [2.205, 9.547, 5.936], [0.645, 10.102, 5.78], [0.906, 2.618, 6.11], [0.977, 9.071, 8.747], [0.717, 1.18, 5.308], [5.676, 0.445, 15.475], [3.995, 2.358, 6.377], [5.842, 6.102, 6.415], [2.51, 2.918, 5.984], [4.596, 0.791, 8.759], [4.544, 0.975, 10.363], [0.59, 2.769, 7.73], [10.373, 3.712, 5.434], [2.666, 2.001, 11.963], [10.183, 8.895, 5.085], [1.976, 3.321, 19.563], [5.223, 2.686, 12.301], [10.701, 6.131, 17.847], [10.617, 4.696, 21.758], [3.646, 0.726, 17.854], [8.994, 4.729, 17.919], [7.79, 8.734, 18.516], [1.868, 0.56, 22.051], [7.117, 8.469, 23.148], [3.613, 3.222, 23.15], [7.117, 9.943, 21.759], [3.255, 8.607, 17.774], [10.663, 2.2, 19.353], [7.116, 1.97, 21.565], [1.885, 0.774, 19.911], [3.701, 5.959, 17.989], [5.365, 1.926, 23.523], [1.866, 1.931, 23.523], [5.156, 0.711, 19.974], [7.4, 2.178, 19.463], [10.616, 3.224, 23.15], [3.618, 9.946, 21.764], [10.728, 7.338, 19.488], [7.113, 3.221, 23.15], [5.297, 6.043, 19.965], [1.866, 7.179, 23.524], [10.62, 8.473, 23.152], [5.293, 9.979, 18.25], [3.617, 1.973, 21.565], [5.622, 8.649, 16.652], [5.366, 0.559, 22.05], [5.364, 5.807, 22.044], [7.306, 1.582, 16.263], [7.12, 7.219, 21.561], [5.324, 8.475, 19.526], [8.862, 1.926, 23.521], [1.801, 10.015, 18.351], [8.757, -0.022, 16.541], [3.727, 2.19, 19.412], [8.867, 7.176, 23.517], [1.866, 5.812, 22.047], [6.982, 7.119, 19.454], [1.862, 4.373, 23.577], [7.993, 2.95, 17.602], [7.07, 5.635, 18.007], [5.481, 3.244, 19.194], [5.365, 4.367, 23.571], [1.891, 4.738, 18.017], [1.834, 6.016, 19.807], [10.622, 1.975, 21.567], [3.617, 8.471, 23.15], [6.618, 8.535, 14.244], [8.902, 6.326, 19.807], [8.98, 5.142, 15.881], [8.979, 0.939, 19.88], [8.865, 4.368, 23.573], [10.384, 8.888, 18.093], [10.619, 9.945, 21.763], [6.76, 0.783, 18.07], [5.803, 3.009, 16.312], [7.116, 4.693, 21.758], [3.602, 7.342, 19.496], [9.019, 3.527, 19.7], [5.368, 7.174, 23.517], [3.615, 7.222, 21.563], [10.627, 7.225, 21.564], [3.436, 3.416, 17.456], [8.865, 5.808, 22.046], [1.828, 8.567, 19.81], [3.613, 4.695, 21.762], [8.866, 0.557, 22.05], [5.368, 9.616, 23.575], [8.865, 9.617, 23.576], [1.869, 9.621, 23.58], [5.326, 4.571, 17.507], [2.039, 4.539, 13.783], [5.288, 5.875, 15.914], [2.078, 9.316, 12.989], [4.031, 8.977, 14.712], [6.559, 4.48, 13.796], [0.637, 8.867, 15.15], [8.727, 7.807, 16.291], [0.566, 2.064, 11.988], [10.596, 1.255, 15.455], [8.651, 2.154, 15.008], [11.165, 1.014, 17.663], [10.736, 3.577, 17.703], [11.066, 3.072, 14.146], [2.036, 5.674, 15.936], [7.211, 6.609, 15.029], [3.674, 7.174, 16.134], [3.972, 1.999, 15.853], [8.77, 3.934, 13.827], [10.57, 6.78, 15.686], [0.733, 6.292, 13.655]]}, "notes_on_the_results": {"known_limit": "Where our DFT code holds a lanthanide's 4f shell in the core, it uses pslibrary's PAW files with an added f projector. That projector was set by agreement with VASP, so a repeat in VASP isn't wholly independent. "}, "run_times": ["melt and quench of 2 cells with the learned potential PET-MAD, 64 runs (164 atoms): 2,358 to 5,002 s each on 4 vCPUs (AMD EPYC, Intel Xeon).", "r²SCAN relaxation in our DFT code, 128 runs (164 atoms): 153 to 1,364 s each on 16 vCPUs (AMD EPYC, Intel Xeon).", "HSE06 single point in our DFT code, 4 runs (164 atoms): 832 to 1,126 s each on 16 vCPUs (AMD EPYC, Intel Xeon)."]}